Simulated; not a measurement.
{"formula": "Mg2Ir", "space_group": "Cmcm", "property": "electric field gradients and quadrupole couplings", "method": {"name": "r²SCAN", "program": "dft", "known_error": "These runs use's own PAW data, which differ from the ground state's."}, "notes": ["The gradients are for atoms at rest. Vzz is the tensor's principal value of largest size. A coupling is the size of eQVzz/h, for the isotope's tabulated quadrupole moment Q (Stone, IAEA, INDC(NDS)-0833, 2021). A site's number counts its element's sites in the structure's order.", "Spin–orbit coupling is left out, which can move the gradients at and beside Ir. In our tests it moved some heavy elements' by next to nothing, and Bi's in Bi₂Se₃ by over half."], "caution": "Some of these results are doubtful; see the notes after them.", "structure": {"cell": {"a": 3.143, "b": 13.766, "c": 4.452}, "sites": [["Mg", "4c", 0, 0.0601, 0.25], ["Mg", "4c", 0, 0.7367, 0.25], ["Ir", "4c", 0, 0.3935, 0.25]], "relaxed_in": "r²SCAN", "starting_structure": "a calculated one from the Open Quantum Materials Database"}, "values": {"sites": {"Mg1": {"Vzz_1e21_V_per_m2": 0.8, "asymmetry": 0.86, "isotope": "25Mg", "quadrupole_coupling_size_MHz": 3.83, "highest_NQR_line_MHz": 1.04}, "Mg2": {"Vzz_1e21_V_per_m2": -1.5, "asymmetry": 0.36, "isotope": "25Mg", "quadrupole_coupling_size_MHz": 7.2, "highest_NQR_line_MHz": 2.11}, "Ir": {"Vzz_1e21_V_per_m2": -19.1, "asymmetry": 0.06, "Vzz_axis": "along a", "isotope": "191Ir", "quadrupole_coupling_size_MHz": 377, "highest_NQR_line_MHz": 189}}}, "ground_state": {"method": "r²SCAN", "program": "dft", "energy_above_hull_meV_per_atom": 20, "magnetic_order": "none"}, "notes_on_the_results": {"notes": ["By Löwdin's projections in the DFT code, Ir's d orbitals hold 8.73 electrons, and dxy + dx²−y² − (dxz + dyz)/2 − dz² is +0.12, with z along the axis of Vzz. These counts move charge from anions to cations, so they compare only between sites with like neighbours, and to about 0.03 electron. A positive imbalance makes Vzz more positive, but uneven p orbitals, which aren't counted, often outweigh it.", "The gradient at Ir is less sure than the known error says.", "At Mg1 and Mg2, a coarser mesh of k-points may change the gradient by up to a quarter, or by 0.04 × 10²¹ V/m² where it is small.", "Where the asymmetry is near 1, Vzz's sign and axis say little."]}, "run_times": {"this_property": ["r²SCAN single point with electric field gradients (6 atoms, 3,888 k-points): 92 s on 4 vCPUs (Intel Xeon).", "r²SCAN single point with electric field gradients on a coarser k-mesh as a check (6 atoms, 1,980 k-points): 69 s on 4 vCPUs (Intel Xeon).", "r²SCAN single point (6 atoms, 972 k-points): 20 s on 4 vCPUs (AMD EPYC).", "Together these used 12 vCPU-minutes."]}}